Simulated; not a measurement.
{"formula": "SrIr4B4", "space_group": "P4_2/n", "property": "orbital make-up of the electronic states", "method": {"name": "r²SCAN, with Löwdin's projections of the states", "program": "our DFT code", "known_error": "In our tests on 61 crystals, our DFT code and VASP agreed within 0.05 eV on a centre and 1 point on a share nine times in ten, but another choice of orbitals often changes a share by 10 to 60% of itself, and typically moves a centre by 0.1 eV, or by 0.3 for an early metal's d and 0.7 for a metal's p."}, "notes": ["Our DFT code projects the states on free atoms' orbitals, made orthogonal by Löwdin's method, and our own script averages over energy, so counts and shares are approximate.", "A shell's centre is the mean energy of the middle 80% of its filled states, over all its element's atoms, and its marks are the means around their 10% and 90% points. Its count includes its share of the bonds, so a formally empty shell has one too.", "Energies are from the Fermi level, and states are counted down to −12 eV, or −17 for B 2p. A shell may have gaps between its marks, so its centre is a mean and needn't be a level. Weight in a distant band can pull a mark far out, and the centre too.", "Densities of states are of both spins, and are converged to about 5%, except beside narrow peaks and in dips. Those at the Fermi level are averaged over about 0.1 eV, so beside a steep edge they take in its tail.", "The rest of the states lies in shells that aren't named, such as most elements' outer s, or in no orbital, as between the atoms. Most metals' empty p shells aren't projected on, so their neighbours' counts and shares take in part of that weight.", "The empty d shell of Sr is projected on for the shares, and not for the counts.", "The d shell of Sr is wide enough to take in part of the neighbours' states, so its weight at the Fermi level can be too high.", "These states are calculated without spin–orbit coupling, which would split Ir 5d."], "values": {"filled_shells": {"Ir 5d": {"electrons_per_atom": 7.9, "centre_eV": -3.98, "lower_mark_eV": -7.2, "upper_mark_eV": -1.3}, "B 2p": {"electrons_per_atom": 2.5, "centre_eV": -5.16, "lower_mark_eV": -8.7, "upper_mark_eV": -1.9}}, "states_at_the_fermi_level_per_eV_per_atom": 0.51, "mean_states_per_eV_per_atom_in_ranges_from_the_fermi_level": {"−1.5 to 0 eV": 0.39, "−0.3 to 0 eV": 0.41, "0 to 0.3 eV": 0.33, "0 to 1.5 eV": 0.31}, "shares_at_the_fermi_level_percent": {"Ir 5d": 67, "B 2p": 17, "Sr 4d": 7, "the rest": 9}, "states_at_the_fermi_level_per_eV_per_atom_of_its_element": {"Sr 4d": 0.3, "Ir 5d": 0.77, "B 2p": 0.2}}, "structure": {"origin_choice": 2, "cell": {"a": 7.701, "c": 3.95}, "sites": [["Sr", "2a", 0.25, 0.25, 0.25], ["Ir", "8g", 0.0958, 0.6391, 0.146], ["B", "8g", 0.0291, 0.9077, 0.145]], "relaxed_in": "r²SCAN", "starting_structure": "a calculated one from the Alexandria database"}, "ground_state": {"method": "r²SCAN", "program": "our DFT code", "energy_above_hull_meV_per_atom": 0, "magnetic_order": "none"}, "notes_on_the_results": {"notes": ["Within 1.5 eV of the Fermi level the density of states, per eV and atom and averaged over about 0.1 eV, is highest (0.72) at −1.45 eV. Within 1.5 eV of the Fermi level it is lowest (0.15) at −0.60 eV."]}, "run_times": {"this_property": ["Our DFT code, r²SCAN single point with density of states (18 atoms, 225 k-points, 1,377-point k-mesh for the density of states): 27 s on 16 vCPUs (AMD EPYC).", "Our DFT code, r²SCAN single point with density of states (18 atoms, 225 k-points, 1,377-point k-mesh for the density of states): 3.8 min on 4 vCPUs (Intel Xeon Platinum 8375C).", "Together these used 22 vCPU-minutes.", "Of these, the runs added for the analysis of the shells (methods run: r²SCAN) used 7.2 vCPU-minutes.", "Of these, the runs added for the analysis of the Fermi level (methods run: r²SCAN) used 15 vCPU-minutes.", "A calculation may also rest on runs that weren't added for it."]}}